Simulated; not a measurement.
{"formula": "RbTiO(PO4)", "space_group": "Pna2_1", "property": "relaxed structure and ground state", "method": {"name": "r²SCAN0", "program": "dft", "in_general": "The crystal is relaxed with density functional theory in a plane-wave PAW code, using r²SCAN0, a hybrid of r²SCAN with a quarter of exact exchange, with spin. DFT starts from a learned potential's guess (PET-MAD or PET-OMat) where that lies near the starting structure, and from the starting structure too where the guess goes far. A few collinear magnetic orders are tried wherever a moment survives, and the relaxation keeps the starting symmetry unless such an order lowers it. All this is at 0 K, for perfectly ordered crystals, without zero-point energy, spin–orbit coupling, a Hubbard U or long-range dispersion forces. Here r²SCAN relaxes each crystal first and searches its magnetic orders. r²SCAN0 then relaxes it again on a coarser k-mesh, and its energy is corrected to the usual mesh by the change that r²SCAN shows between the two. In HSE06, where we tested it, that leaves an error of about 2 meV per atom in an insulator, and up to 20 in a metal. Where both functionals give a crystal no moments and a gap of over 0.15 eV, and r²SCAN shows that the coarser mesh displaces its structure, that is corrected in the same way."}, "structure": {"cell": {"a": 12.898, "b": 6.483, "c": 10.479}, "sites": [["Rb", "4a", 0.1063, 0.1918, 0], ["Rb", "4a", 0.1159, 0.7839, 0.2484], ["Ti", "4a", 0.1291, 0.4992, 0.5681], ["Ti", "4a", 0.2468, 0.763, 0.8177], ["P", "4a", 0.0004, 0.3354, 0.3128], ["P", "4a", 0.1801, 0.003, 0.5606], ["O", "4a", 0.0142, 0.4804, 0.4249], ["O", "4a", 0.0143, 0.5388, 0.69], ["O", "4a", 0.0949, 0.8029, 0.8341], ["O", "4a", 0.098, 0.2042, 0.2926], ["O", "4a", 0.1137, 0.1924, 0.5889], ["O", "4a", 0.1145, 0.8133, 0.5308], ["O", "4a", 0.2214, 0.4588, 0.4308], ["O", "4a", 0.2227, 0.5509, 0.6839], ["O", "4a", 0.249, 0.4593, 0.1746], ["O", "4a", 0.249, 0.5441, 0.9453]], "relaxed_in": "r²SCAN0", "starting_structure": "a measured one from the Crystallography Open Database", "before_relaxation": {"space_group": "Pna2_1", "cell": {"a": 12.963, "b": 6.503, "c": 10.561}, "sites": [["Rb", "4a", 0.1055, 0.1921, 0], ["Rb", "4a", 0.115, 0.7835, 0.2488], ["Ti", "4a", 0.1271, 0.4997, 0.5745], ["Ti", "4a", 0.2483, 0.768, 0.8231], ["P", "4a", 0.0003, 0.3331, 0.3169], ["P", "4a", 0.1799, 0.0019, 0.5623], ["O", "4a", 0.0145, 0.4791, 0.4286], ["O", "4a", 0.0136, 0.5389, 0.6943], ["O", "4a", 0.0945, 0.8062, 0.8376], ["O", "4a", 0.0981, 0.2018, 0.2952], ["O", "4a", 0.1129, 0.1904, 0.5901], ["O", "4a", 0.1138, 0.8115, 0.5322], ["O", "4a", 0.222, 0.4607, 0.4315], ["O", "4a", 0.2226, 0.5451, 0.6845], ["O", "4a", 0.2479, 0.4579, 0.1743], ["O", "4a", 0.249, 0.5437, 0.9474]]}}, "values": {"volume_Å3_per_atom": 13.69, "density_g_per_cm3": 3.7, "band_gap_eV": 5.99, "least_direct_gap_eV": 5.99, "magnetic_order": "none"}, "measured": ["Measured at 293 K: a = 12.963 Å, b = 6.503 Å and c = 10.561 Å (Norberg et al., Acta Crystallographica B, 2003; COD 2103975). The relaxed volume is 1.6% smaller. In the measured cell, the relaxed fractional coordinates put every atom within 0.05 Å of its measured place."], "notes_on_the_results": {"notes": ["Relaxed RbTiO(PO₄): space group Pna2_1, 64 atoms in the primitive cell, 13.69 Å³ per atom, 3.70 g/cm³", "Neighbours: Rb1 and Rb2 have 9 O at 2.75 to 3.40 Å [1 more O at 3.70 to 3.79 Å]. Ti1 and Ti2 have 6 O at 1.74 to 2.11 Å [TiO₆ octahedron, uneven bonds, angles 82 to 101°]. P1 and P2 have 4 O at 1.52 to 1.54 Å. O1, O2, O4, O6, O9 and O10 have 1 P at 1.52 to 1.54 Å, 1 Ti at 1.95 to 2.11 Å (P–O–Ti 132 to 135°) and 2 Rb at 2.75 to 3.18 Å. O3 and O5 have 1 P at 1.53 to 1.54 Å, 1 Ti at 1.98 to 2.01 Å (P–O–Ti 135 to 136°) and 1 Rb at 3.07 to 3.40 Å. O7 has 2 Ti at 1.78 and 1.89 Å (139° apart) and 2 Rb at 2.78 and 3.15 Å. O8 has 2 Ti at 1.74 and 1.99 Å (137° apart) and 2 Rb at 2.79 and 3.07 Å. The shortest Rb–P distance is 3.34 Å, Ti–Ti 3.43 Å, Rb–Ti 3.65 Å and Rb–Rb 3.71 Å.", "Formation energy: −2.913 eV per atom, from bcc Rb (space group Im-3m), ω-Ti (space group P6/mmm; r²SCAN0 puts this form 25 meV per atom lower than hcp Ti), black P (space group Cmce; measured enthalpies start from red P or else from white P, which lies higher) and O₂ molecules.", "Magnetism: no moments.", "r²SCAN had relaxed the crystal to 13.96 Å³ per atom.", "Band gap (r²SCAN0): 5.99 eV, direct, at the zone-boundary point k = (0, 0.5, 0.5). On this structure r²SCAN's gap is 3.66 eV, and direct. Here k is in the reciprocal axes of the conventional cell."]}, "run_times": {"this_calculation": ["The learned potential PET-MAD, first guess at the structure, which DFT may not use (64 atoms): 24 s on 4 vCPUs (Intel Xeon).", "r²SCAN single point, 3 runs (64 atoms): from 27 s (12 k-points, spin-polarised) to 75 s (54 k-points) on 16 vCPUs (AMD EPYC), summing to 2.5 min.", "r²SCAN single point (64 atoms, 4 k-points): 22 s on 4 vCPUs (AMD EPYC).", "r²SCAN relaxation (64 atoms, 12 k-points, 6 steps): 30 s on 16 vCPUs (AMD EPYC).", "r²SCAN0 relaxation (64 atoms, 4 k-points, 7 steps): 3.5 min on 16 vCPUs (Intel Xeon).", "r²SCAN single point with band energies, 3 runs (64 atoms, 12 k-points): from 33 s (bands at 25 k-points) to 37 s (bands at 39 k-points) on 16 vCPUs (AMD EPYC), summing to 1.8 min.", "r²SCAN0 single point (64 atoms, 8 k-points): 45 s on 32 vCPUs (AMD EPYC).", "Together these used 2.6 vCPU-hours."]}}